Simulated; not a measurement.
{"formula": "CdZnTe2", "space_group": "I-42d", "property": "point defect", "of": {"defect": "Te on Zn's site"}, "method": {"name": "HSE06 supercell at one k-point, with the atoms held where r²SCAN+rVV10 left them after a search in PBEsol, and corrected for its size", "program": "VASP 6.6.1, with our DFT code for the band gap and the permittivities, and pydefect 0.10.1 for the correction", "known_error": "This sort of defect wasn't checked systematically, but donors' levels deeper than 0.1 eV were 0.3 eV from measured ones on average, and anion vacancies' 0.5 eV."}, "notes": ["Charges from +4 to −2 were calculated, in a supercell of 48 atoms whose images lie 11.8 Å apart. There, at one mean-value k-point, away from Γ, VASP relaxed 22 defect structures with PBEsol, and then, with r²SCAN+rVV10, the best at each charge that the defect held. A relaxation stops, often at its first step in the second functional, once it is predicted to gain under 4 meV more in the first or 8 meV in the second, and that gain is counted. One that runs out of steps may have up to 50 meV left. The size correction (after Kumagai and Oba) uses a static permittivity of 10.4 to 10.6 by axis.", "Only the nearest neighbours are listed, so longer bonds may be left out.", "The remaining notes are on the crystal's structure and ground state.", "Only estimates put some other structures of this formula higher, so one may still be lower. They rest partly on a stored DFT result in VASP's r²SCAN+rVV10, shifted by a fit to the scale of our DFT code's r²SCAN+rVV10, and partly on a structure that a learned potential relaxed, and DFT didn't.", "The gap in r²SCAN+rVV10 is typically 20 to 30% too narrow, by our tests.", "With spin–orbit coupling a gap in r²SCAN+rVV10 is usually too narrow, so it needn't be nearer the real one than the gap without."], "caution": "Some of these results are doubtful; see the notes after them.", "values": {"host_band_gap_eV": 1.88, "stable_charges": [2, 1, 0, -2], "further_charges_may_be_stable": true, "transition_levels": [{"charges": "+2/+1", "above_valence_band_eV": 0.21, "below_conduction_band_eV": 1.67}, {"charges": "+1/0", "above_valence_band_eV": 0.48, "below_conduction_band_eV": 1.4}, {"charges": "0/-2", "above_valence_band_eV": 1.48, "below_conduction_band_eV": 0.4}]}, "structure": {"cell": {"a": 6.321, "c": 12.476}, "sites": [["Cd", "4a", 0, 0, 0], ["Zn", "4b", 0, 0, 0.5], ["Te", "8d", 0.2745, 0.25, 0.125]], "relaxed_in": "r²SCAN+rVV10", "starting_structure": "a calculated one from the Materials Project"}, "ground_state": {"method": "r²SCAN+rVV10", "program": "our DFT code", "energy_above_hull_meV_per_atom": 4, "magnetic_order": "none"}, "notes_on_the_results": {"notes": ["VASP then ran HSE06 on five of the defect's structures and on the perfect cell, with the atoms held. Those are the states that were stable in r²SCAN or might become so, and the hybrid hasn't tested any other charge. The valence-band top is the perfect cell's highest level, moved by r²SCAN's step from its k-point to the true top, and the gap of 1.9 eV is HSE06's by our DFT code. These values leave out spin–orbit coupling, which narrows the ground state's gap by 0.26 eV.", "As the Fermi level rises through the gap, the defect's charge goes from +2 to +1, then 0, then −2. (+2/+1) lies 0.21 eV above the valence-band top and 1.67 eV below the conduction-band bottom. (+1/0) lies 0.48 eV above the valence-band top and 1.40 eV below the conduction-band bottom. (0/−2) lies 1.48 eV above the valence-band top and 0.40 eV below the conduction-band bottom. It takes more than one electron at once, but there the charge −1 lies 0.03 eV higher, so near that a negative U isn't shown.", "Counting from the valence-band top, the study from r²SCAN+rVV10's energies, in the same gap, has (+2/+1) at 0.14 eV; (+1/0) at 0.50 eV; (0/−1) at 1.34 eV; (−1/−2) at 1.40 eV.", "At a charge of +2, it has 4 Te at 2.94 Å, where Zn had 4 Te at 2.64 Å. At a charge of +1, with one unpaired electron and 86% of the atoms' spin on two Te, it has 4 Te at 2.90 to 3.31 Å, where Zn had 4 Te at 2.64 Å, and lies 0.7 Å off the site. At a charge of 0, it has 3 Te at 2.88 to 2.93 Å, where Zn had 4 Te at 2.64 Å (of which 1 Te is now 3.62 Å away), and lies 1.0 Å off the site. At a charge of −2, it has 2 Te at 2.85 to 3.12 Å and 2 Cd at 2.92 to 2.95 Å, where Zn had 4 Te at 2.64 Å (of which 2 Te are now 3.68 to 3.75 Å away), and lies 1.7 Å off the site, and one Te atom has moved 1.5 Å away from the defect's site.", "That near the valence-band top, and at so high a charge, (+2/+1) may not lie in the gap at all, given the error of the correction for the cell's size."]}, "run_times": {"this_property": ["Our DFT code, r²SCAN single point, 2 runs (8 atoms): 7 s (36 k-points) and 10 s (147 k-points) on 4 vCPUs (AMD EPYC).", "Our DFT code, r²SCAN single point with band energies, 3 runs (8 atoms): from 8 s (36 k-points, bands at 3 k-points) to 14 s (36 k-points, bands at 39 k-points) on 4 vCPUs, summing to 34 s.", "Our DFT code, HSE06 single point (8 atoms, 75 k-points): 38 s on 16 vCPUs (AMD EPYC).", "Our DFT code, r²SCAN DFPT Γ-point phonons, permittivity and Born charges with their ground state (8 atoms, 5×5×5 k-mesh, 7×7×7 k-mesh for the density and further k-points of its own for the field's response): 1.8 min on 16 vCPUs (AMD EPYC).", "pydefect, finite-size charge corrections, 25 runs: 1 to 3 s each on 4 vCPUs, summing to 53 s.", "Its runs, timed or not, include those on the perfect crystal, and the semilocal search for the defect's structures."]}}